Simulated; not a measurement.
{"title": "The binding of Mo–O pairs in Cu", "host": {"structure": "face-centred cubic", "space_group": "Fm-3m (225)", "sites_in_the_supercell": 108, "its_shortest_side_Å": 10.7}, "method": "Plane-wave PAW DFT in VASP 6.6.1, at 0 K and with no zero-point energy, in one periodic supercell of the ideal crystal. The learned potential PET-MAD proposed starts, and r²SCAN relaxed them. PBEsol and RPBE are single points on those structures, scaled to each one's own volume, and might themselves prefer others. All three share r²SCAN's corrections for a denser k-mesh and for elastic images. Relaxations were at a fixed lattice, at 420 eV on a 2×2×2 shifted mesh. The pairs' began shaken, and any symmetry that they nearly ended with was then made exact. The guests' values are from final single points at 500 eV, on a 4×4×4 shifted mesh, with Gaussian smearing of 0.2 eV extrapolated to none. The denser mesh is 6×6×6 shifted, with r²SCAN's density held, so VASP warns of its stress and forces, which aren't used. The potential relaxed 33 placings of the pair, and r²SCAN 4 of those: the nearest few, and the potential's lowest. So a lower form, or a bound one further apart, can have been missed. Sites are compared without the correction for images, with a replaced atom going to the bulk. Alone, Mo was relaxed with spin. No lone moment over 0.15 μB lasted, and the pairs ran without spin. A run with spin began with a few cycles of PBEsol+U, which aren't meant to converge, so that its moments started full. No value has a U.", "definitions": "A binding energy is the total energy of the two lone guests' cells, less that of the pair's cell and the perfect one, so it's positive where they attract. It's corrected for each cell's elastic energy with its periodic images, by point dipoles in an anisotropic continuum, from r²SCAN's stresses and stiffness in all three methods. Each guest is on the site that r²SCAN found lowest for it alone, of those listed as tried, and may shift in a pair. Only the lowest place of each sort is given, and another, such as a second kind of void, can lie within 0.03 eV. The host lacks only the atoms that the guests replace. No further vacancy, antisite or third guest takes part, and nothing precipitates, though any of those may lie far lower. Spins are collinear, with no spin–orbit coupling. A relaxation volume is that by which the free crystal would swell, and a moment is that in the atom's own sphere. A guest's neighbours are the host's atoms up to 0.35 Å beyond its nearest. A lone guest's offset of under 0.1 Å from its site may only be left from a shaken start.", "lab_check": "Pairs of a substitutional and an interstitial guest missed our mark against measurements. For O with Ti, V and Ta in Nb, r²SCAN binds too weakly by 0.19, 0.14 and 0.24 eV (27, 25 and 80%), so its mean error is 37% of their mean binding, where the mark was 30%. The signs and the order are right. Those measurements (Lauf and Altstetter, Acta Metall. 27, 1979) rest on a model of trapping in alloys of a few per cent. No other host, and no interstitial but O, was checked.", "known_errors": "The cell's size is probably the largest error. Going from 108 to 256 atoms moved r²SCAN's binding energy of the closest pair by 0.004 eV (2%) for Al–Al in Cu and 0.005 (10%) for Cu–Cu in Al, but by 0.08 (48%) for Ti–O in Al, whose greatest fell by 0.06 (60%). So one of under about 0.1 eV may be the cell's, even where the methods agree. Relaxing at the coarser settings can leave 0.02 eV, which is 20% of a weak binding of 0.1 eV. In five cases, denser meshes moved r²SCAN's by up to 0.024 eV (at most 14% of a case's largest), and the other two methods', with the shared correction, by up to 0.04 (at most 42%). In two, a higher cutoff with harder datasets moved them by up to 0.008 eV (5%). Those tests moved a lone guest's relaxation volume by up to 1.3 Å³ (20%). A harder search with the same potential, from another seed, found no lower pair in 6 of 6 cases. All these tests were in Al or Cu, but for one of the self-consistent mesh in Mo. Halving the smearing moves a binding energy by 0.005 eV on average (5% of a weak one), and by up to 0.025. No second code has repeated these values.", "host's_volume_per_atom_Å³": {"r²SCAN": 11.39, "PBEsol": 11.31, "RPBE": 12.41}, "lone_guests_in_r²SCAN": {"Mo": {"site": "in place of Cu", "neighbours_Å": "12 Cu at 2.57", "off_its_site_Å": 0.0, "Bader_charge": 0.54, "moment_μB": 0.01, "relaxation_volume_Å³": 5.7, "principal_elastic_dipoles_eV": [5.8, 5.8, 5.8]}, "O": {"site": "between the sites", "other_sites_tried_eV_above_it": {"off-centre in a vacancy of Cu": 0.25}, "neighbours_Å": "6 Cu at 1.97", "Bader_charge": -1.14, "relaxation_volume_Å³": 11.6, "principal_elastic_dipoles_eV": [11.8, 11.8, 11.8]}}, "pairs": [{"distance_Å": 1.9, "binding_energy_eV": {"r²SCAN": 0.41, "PBEsol": 0.466, "RPBE": 0.543}, "of_which_the_corrections_eV": {"for_images": 0.051, "to_the_densest_mesh": 0.001}, "r²SCAN": {"shared_neighbours": 3, "change_in_relaxation_volume_Å³": 1.9, "host's_largest_move_Å": 0.41, "Mo": {"neighbours_Å": "6 Cu at 2.61, 3 Cu at 2.63, 3 Cu at 2.73", "off_its_site_Å": 0.1, "Bader_charge": 0.87}, "O": {"neighbours_Å": "3 Cu at 1.87", "Bader_charge": -1.06}}}, {"distance_Å": 1.91, "binding_energy_eV": {"r²SCAN": 0.687, "PBEsol": 0.73, "RPBE": 0.728}, "of_which_the_corrections_eV": {"for_images": 0.031, "to_the_densest_mesh": 0.005}, "r²SCAN": {"shared_neighbours": 4, "change_in_relaxation_volume_Å³": 0.1, "host's_largest_move_Å": 0.22, "Mo": {"neighbours_Å": "4 Cu at 2.54, 4 Cu at 2.60, 4 Cu at 2.76", "off_its_site_Å": 0.1, "Bader_charge": 0.81}, "O": {"neighbours_Å": "1 Cu at 1.98, 4 Cu at 2.01", "Bader_charge": -1.14}}}, {"distance_Å": 4.12, "binding_energy_eV": {"r²SCAN": 0.06, "PBEsol": 0.055, "RPBE": 0.072}, "of_which_the_corrections_eV": {"for_images": 0.026, "to_the_densest_mesh": -0.012}, "r²SCAN": {"shared_neighbours": 1, "change_in_relaxation_volume_Å³": 0.1, "host's_largest_move_Å": 0.22, "Mo": {"neighbours_Å": "1 Cu at 2.51, 1 Cu at 2.54, 2 Cu at 2.55, 4 Cu at 2.57, 4 Cu at 2.60", "off_its_site_Å": 0.05, "Bader_charge": 0.56}, "O": {"neighbours_Å": "1 Cu at 1.94, 1 Cu at 1.95, 2 Cu at 1.97, 2 Cu at 1.98", "Bader_charge": -1.15}}}], "greatest_binding_energy_of_these_eV": {"r²SCAN": 0.687, "PBEsol": 0.73, "RPBE": 0.728}, "the_methods'_agreement": {"r²SCAN's_lowest_form_within_0.15_Å_of_the_closest": "attracts in r²SCAN, PBEsol and RPBE", "each_method's_lowest_form": "attracts in r²SCAN, PBEsol and RPBE", "methods_that_prefer_another_form_than_r²SCAN's_by_over_0.02_eV": "none"}, "pairing_constant": {"about": "The number of pairs over the product of the lone guests' numbers, all three counted per host atom, in a dilute solution at equilibrium. It's summed over the listed forms that bind, each by its number of orientations, and has no vibrational or magnetic entropy, so it's good only to an order of magnitude at best. It's less sure where a lone guest rattles on its site, as F does in Cu, whose 24 orientations could as well count as one. The guests may not move fast enough to reach it.", "log10_at_100_°C": {"r²SCAN": 10.1, "PBEsol": 10.6, "RPBE": 10.6}, "log10_at_400_°C": {"r²SCAN": 5.9, "PBEsol": 6.2, "RPBE": 6.3}}, "atoms_near_r²SCAN's_lowest_pair_Å": "Mo 0.00 0.00 0.00; O 0.00 0.00 1.91; Cu 0.00 0.00 3.88; Cu 2.01 0.00 1.90; Cu -2.01 0.00 1.90; Cu 0.00 2.01 1.90; Cu 0.00 -2.01 1.90; Cu 1.85 0.00 -1.74; Cu -1.85 0.00 -1.74; Cu 0.00 1.85 -1.74; Cu 0.00 -1.85 -1.74; Cu 1.84 1.84 0.06; Cu -1.84 1.84 0.06; Cu 1.84 -1.84 0.06; Cu -1.84 -1.84 0.06; Cu 1.81 1.81 3.70; Cu -1.81 1.81 3.70; Cu 1.81 -1.81 3.70; Cu -1.81 -1.81 3.70", "run_times": ["a reference's energy against its size, by r²SCAN in VASP (1 atoms): 138 s on 32 vCPUs (AMD EPYC).", "a reference's energy against its size, by PBEsol in VASP (1 atoms): 50 s on 32 vCPUs (AMD EPYC).", "a reference's energy against its size, by RPBE in VASP (1 atoms): 55 s on 32 vCPUs (AMD EPYC).", "a relaxation by r²SCAN at the quick settings, in VASP, 11 runs (108 to 109 atoms): 539 to 7,583 s each on 32 vCPUs (AMD EPYC, Intel Xeon).", "the strained host, for its stiffness, by r²SCAN in VASP, 6 runs (1 atoms): 391 to 592 s each on 32 vCPUs (AMD EPYC).", "tests of the perfect cell for a distortion and a moment, by r²SCAN in VASP (108 atoms): 4,659 s on 32 vCPUs (AMD EPYC).", "a single point by r²SCAN at the final settings, and on a denser mesh with its density held, in VASP, 7 runs (108 to 109 atoms): 1,331 to 10,451 s each on 32 vCPUs (AMD EPYC, Intel Xeon).", "a search with the learned potential PET-MAD, 6 runs: 43 to 123 s each on 8 vCPUs (AMD EPYC, Intel Xeon).", "a single point by PBEsol at the final settings, in VASP, 6 runs (108 to 109 atoms): 366 to 2,375 s each on 32 vCPUs (AMD EPYC, Intel Xeon).", "a single point by RPBE at the final settings, in VASP, 6 runs (108 to 109 atoms): 449 to 3,001 s each on 32 vCPUs (AMD EPYC, Intel Xeon)."]}